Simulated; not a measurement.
{"film": "Al3Ti", "face": "Al₃Ti(110)", "precursor": "Ti(CH3)Cl3", "co_reactants": ["Al(C2H5)3"], "about": "A calculated cycle of thermal atomic layer deposition (ALD), in growth on one face of the film itself, so it says nothing of nucleation on another material. Its values are calculated, and use a measurement only where they say so. The precursor and the process may never have been tried, and volatility wasn't calculated. * marks an adsorbed species, (g) a gas and (s) a solid. Formulas show which atoms are joined, and no multiple bonds.", "caveat": "In rev-vdW-DF2's tests of this slab with Cl, CO and an adatom, a finer k-mesh than the energies' moved an energy of adsorption by up to 0.03 eV (1.9%), a wider cell (where the site was the same) by 0.007 eV (0.5%), and more held layers by 0.07 eV (4.5%), where the percentages are of those energies' mean size.", "series": ["Thermal ALD on Al₃Ti(110) with Al(C2H5)3, in which the metal's precursor changes", "Thermal ALD on Al₃Ti(110) from Ti(CH3)Cl3, in which the co-reactant changes", "Thermal ALD from Ti(CH3)Cl3 and Al(C2H5)3, in which the film or its face changes"], "conditions": "Ti(CH3)Cl3 at 10 Pa for 2 s, then Al(C2H5)3 at 100 Pa for 10 s, each followed by 5 s in vacuum. Single Al(C2H5)3 units are in equilibrium with larger molecules, which are taken to land as such units with no barrier.", "method": {"slab": "The slab was cut from the crystal at rev-vdW-DF2's lattice (a = 3.833, c = 8.610 Å), and is 8.1 Å thick, with its lowest 57% of atoms held and Al outermost. In rev-vdW-DF2 it had the lowest surface energy of 23 endings of 9 low-index faces that aren't polar, each in its smallest cell, at chemical potentials midway between those of the film's equilibria with its two neighbouring solids.", "dft": "Plane-wave PAW DFT in our DFT code. Each adsorbed fragment and each step was calculated alone on a slab about 11 to 14 Å wide. Learned potentials proposed poses and paths, and rev-vdW-DF2 gave the structures and the adsorbates' harmonic vibrations. r²SCAN+rVV10, optB88-vdW and RPBE are single points on those. optB88-vdW is close kin to rev-vdW-DF2, so their agreement shows little. RPBE has no dispersion, and can leave a molecule unbound on those structures, which acts as a false barrier to its landing, so its kinetics means little for bulky precursors.", "network": "The steps were listed by rule: the loss of each ligand, the scissions of small fragments, chosen transfers of H and of ligands, and the ways to volatile products. A step outside that list may be faster. A metal complex or silane that any of our cycles doses is taken only in the pose in which it lands, even where a step makes it on the face. Some have a form that is lower by 0.2 to about 2 eV, so such a step can be far too slow. No step here joins C* to C2*, which can matter. The co-reactant by itself runs on all this cycle's steps, which depend on the precursor's ligands, so its own deposit, and whether growth counts as self-limited, can differ greatly between cycles on one face.", "rates": "Harmonic transition-state theory, on the adsorbates' own modes less a saddle's lowest, with those under 50 cm⁻¹ raised to that, and ideal gases with their full entropy. There's no tunnelling, and equivalent paths count once. Diffusion and a molecule's landing in its adsorbed state are assumed to have no barrier. An atom joins or leaves a solid, with no barrier, as a bare adatom. On a flat face a lone one usually lies well above the solid, so the last ligand may leave more easily at a real step or island. A metal atom can also do so with one of the face's O, as at a kink, and in a further run with one halogen. Either can give etching, which may or may not be real. Where DFT's layers of a compound film's own elements, or of Al or Zn, gather into islands, atoms also pass straight between those and the solids, which can speed etching as well as growth, though a step's values are a lone adatom's. Other atoms first have to leave theirs.", "simulation": "Our own mean-field rate equations, with 15 sites a nm² and nothing fitted to measurements, ran from the clean face for up to 100 cycles. Residues can go on building up for thousands, so even a growth that isn't marked as still changing may later fall, or stop. By-products never return, one with a metal, Si or B but no C or H leaves no faster than its vapour pressure in that functional allows (where it isn't also a reactant, and the calculated solids and 100 Pa of O2 can make it up; RPBE's is often many powers of ten above the others', and can give false etching), and the face keeps its structure. In a cycle, residues stay on top and block the face, and a solid that their chemical potentials favour is only noted. The precursor was also run by itself, on the steps that all its cycles on this face share, and once more with its metal's carbides, nitrides, oxides and phosphides free to grow and one atomic layer of the film within reach. Any carbon of its own can also become graphite, with no barrier, in a third such run, and in no other. In those three its own O, and its N except on a nitride, are crowded as its other fragments are. No other solid has a surface of its own, so the model can miss the growth of an oxide that ends a real window. The cycles ended sooner only where they repeated exactly, or were very slow to integrate. Any others are marked as still changing if their deposit varied by over 5% plus 0.005 atoms a nm² in the last 30, unless they swing. A swing's mean can depend on the time steps. The metal and each calculated compound of the film's two elements can grow, with no barrier to nucleation or to mixing, though a bare metal atom reaches a compound only through its pure solid, and one atomic layer of the earlier film can react in each cycle, or in the whole of a reactant's run by itself. Many windows rest on that depth. Bare foreign adatoms that are under 1e-20 a site name no solid, unless the face also holds islands of them, or bare carbon chains.", "crowding": "A fragment's binding weakens as in DFT's layers of it, or of one with the same two or more atoms other than H, and steeply beyond the densest, which a small cell can make too sharp for a large ligand. Any other, and NH3, is raised by the layer's spreading pressure times its van der Waals footprint, and if it's volatile by at most its binding. Any attraction in DFT's layers is left out, unless single atoms gather into islands. A gas with a calculated vapour pressure counts as volatile above 1e-4 Pa, a sharp switch that can itself start or stop the growth. Only this cycle's own layers lend their curves, so another cycle on this face may crowd the same fragment differently. A molecule that may lie on top of the layer takes almost no room, so one that evaporates slowly can pile up past a layer. A metal complex's saddle is raised as its reactants are, and any other by the mean of its two sides. There are no hydrogen bonds between unlike species, so NH3 and H2O are hindered too much. In 5678 of our rev-vdW-DF2 calculations of a fragment or a saddle in a layer of another, made after this rule was chosen, the mean rise was 0.52 eV, and 0.80 eV by this rule, whose mean error was 0.50 eV (77% of the rises' mean size). 40% of those layers were of O, CO, Cl or F, and 75% on pure metals. A full layer can jam, since a step's products need their whole size in it, which can give a false lack of growth. Growth can be very sensitive to those sizes: making one residue 7% smaller cut one cycle's a hundredfold, and giving fragments that differ only in H their own sizes, in place of one, moved some onsets by over 200 K, in several functionals alike. The model also assumes that H crowds only H, that bare metal atoms crowd only each other, that a co-reactant's own O, N, halogen, Si, B, Al or Zn species crowd only each other (but for O beside a halide or oxide precursor), and that all the rest crowd each other. In DFT's layers those groups do crowd each other. The assumption stands in for a real layer's defects and for reactions on top of it, so the groups' amounts can add up to more than a real face holds. One further run has a single group."}, "checks_against_measurements": ["This model missed our pass mark against published processes (70% of each outcome right, and temperatures within 50 K, better than guessing their median and 75% in order). So did an earlier version, whose cases guided its changes. It ran at its own doses, on flat faces, and is fitted to no case, but wasn't built blind to any. Growth counted, self-limited or not, at any temperature that the paper tried, unless one foreign solid stayed favoured. The figures are rev-vdW-DF2's. Its new cases are too few for a pass. Of 6 processes that grew the metal, it grew it in 3, but all of those are just old cases with one more dose. In 6 that grew an oxide or a nitride, it grew no metal, but nothing else either. For 7 precursors, its temperatures of decomposition were a mean 219 K from the published ones (42% of the absolute temperature; +162 K with its sign), or 120 K (23%; +40 K) if their carbon can become graphite, against 85 K for guessing their median. Many of the published ones are only upper bounds, and one is disputed. On the old cases, which are no test of the changes, it grew the metal in 19 of the 24 that did (RPBE in 4, and rev-vdW-DF2 in 2 if every adsorbate crowds every other), and wrongly in 3 of the 11 that didn't. It was off by 78 K (16%; +58 K) in 18 lowest reported temperatures of growth, against 47 K for guessing, and by 267 K (50%; +255 K) in 8 of decomposition, or 126 K (24%; +37 K) with graphite, against 86 K. Temperatures outside 50 to 650 °C count as those ends, and without graphite 9 of the 15 precursors didn't decompose below 650 °C. Most of the processes that grew the metal burn the ligands of Ru, Rh or Ir, and none confirms the model's growth from a chloride, or of a silicide or an aluminide.", "Against the tabulated enthalpies of 26 whole reactions of 12 precursors (halides, carbonyls and RuO₄), for each molecule of precursor, the mean absolute error was 1.57 eV (47% of the mean size) in rev-vdW-DF2, 1.59 (47%) in r²SCAN+rVV10, 1.94 (57%) in optB88-vdW and 1.76 (52%) in RPBE. Every one was too far uphill in every method, so the methods' spread doesn't show this error. VASP repeated three of them in all but RPBE, and was a further 0.05 to 0.36 eV uphill (2% to 13% of the error). In rev-vdW-DF2, 93 differences between them of over 0.3 eV (5.1 on average) were 15% off, and 95% had the right sign. So rev-vdW-DF2 missed our pass mark (0.5 eV and 15%). For 3 that burn two precursors' ligands, the mean absolute error was 5.53 eV (8.9% of the mean size) in rev-vdW-DF2, 4.46 (7.1%) in r²SCAN+rVV10, 5.67 (9.1%) in optB88-vdW and 4.88 (7.8%) in RPBE. So rev-vdW-DF2 missed our pass mark (the same).", "Against 15 barriers of small molecules on Ru, Rh, Ir and NiAl, derived from measurements (three are those of functionals that match molecular beams, one of them RPBE), the mean absolute error was 0.41 eV (46% of the mean size) in rev-vdW-DF2, 0.50 (55%) in r²SCAN+rVV10, 0.35 (39%) in optB88-vdW and 0.16 (18%) in RPBE. On average rev-vdW-DF2 put the 7 from the gas 0.56 eV (77%) too low, the 5 splittings on the surface 0.29 eV (31%) too low and the 3 recombinations 0.28 eV (22%) too high. In rev-vdW-DF2, 29 differences between them of over 0.2 eV (0.87 on average) were 58% off, and 86% had the right sign. So rev-vdW-DF2 missed our pass mark (0.2 eV and 25%, with differences under 50% off and 85% right in sign). RPBE met it. Trends between faces are barely tested. No measured case had a halogen, a precursor or a large ligand, or was on Mo or a silicide.", "Against 9 binding energies of H, O and small molecules on Ru, Rh and Ir, derived from measurements, the mean absolute error was 0.33 eV (29% of the mean size) in rev-vdW-DF2, 0.49 (43%) in r²SCAN+rVV10, 0.33 (29%) in optB88-vdW and 0.29 (25%) in RPBE. In rev-vdW-DF2, all of them were too strong. RPBE's error is mostly that of NH₃ and two alkanes, which it binds too weakly or not at all. In rev-vdW-DF2, 7 differences between them of over 0.2 eV (0.61 on average) were 25% off, and 100% had the right sign. So rev-vdW-DF2 missed our pass mark (0.2 eV and 25%, with differences under 50% off and 85% right in sign). Trends between faces are barely tested. No measured case had a halogen, a precursor or a large ligand, or was on Mo or a compound."], "this_network": {"fragments": 48, "steps": {"with a saddle": 67, "with no saddle on their lowest proposed path": 7, "with an estimated top": 4, "dropped, since a fragment of theirs falls apart by itself": 1}, "layers": 12}, "how_steps_are_given": "Each functional's list is the reaction energy and the barrier (electronic, in eV), and log10 of the rate constant per second at 200, 300 and 400 °C. All are for the bare face, and count from reactants that lie apart, so crowding changes them. A rate is the constant times each reactant's coverage, and a landing's is for one site at its dose's pressure. The bonds and the prefactor are rev-vdW-DF2's, and the prefactor goes with the electronic barrier at 300 °C. The lists of fastest steps rank only scissions, chosen transfers and desorption, and not additions or most other reverse steps, which may be faster.", "cycle": {"simulation": "rev-vdW-DF2's at 200 °C", "outcome": "unlimited growth, off the film's composition, with solid TiC favoured; the precursor by itself deposits more if its residues can form TiC", "its last cycle's balance for each Ti atom, to two figures, without traces but with side reactions, which an endless supply of gas can make huge": "0.71 Al(C2H5)3(g) + 4 Ti(CH3)Cl3(g) → 0.32 Ti3Al(s) + 0.027 TiAl(s) + 0.35 Al(C2H5)2(CH3)(g) + 3 TiCl4(g) + 0.14 C2H4(g) + 3.1 C2H2(g) + 5.5 H2(g) + 0.083 CH4(g)", "route": "One closed route along that cycle's net flows, for one unit of Ti3Al. Others run beside it, so its net reaction needn't be the balance.", "net": {"reaction": "Al(C2H5)3(g) + 12 Ti(CH3)Cl3(g) → Ti3Al(s) + 9 TiCl4(g) + 9 C2H2(g) + 33/2 H2(g)", "electronic energy, and free energy at 200, 300 and 400 °C with each gas at 1 bar, in eV": {"rev-vdW-DF2": [26.97, 11.97, 9.52, 7.04], "r²SCAN+rVV10": [30.52, 15.52, 13.07, 10.58], "optB88-vdW": [27.03, 12.03, 9.58, 7.1], "RPBE": [26.61, 11.61, 9.16, 6.68]}, "agreement": "The functionals agree on the sign at 300 °C, where they differ by up to 3.91 eV, or 38% of its mean size.", "by_other_methods": {"about": "Enthalpy at 298 K, partly from measurement. The gases and the solid's free atoms are in each method, in Gaussians, with rev-vdW-DF2's vibrations. The atoms condense by their elements' measured enthalpies of sublimation (CRC Handbook, 2000), and a compound forms from its elements in rev-vdW-DF2. It has no spin–orbit coupling, whose lowering of a heavy atom would put deposition further downhill. No rate or simulation uses it. Against the tabulated enthalpies of 12 reductions of gaseous halides and oxides by H₂, the mean absolute error was 0.46 eV (20% of the mean size) in ωB97M-V, 0.55 (23%) in ωB97M(2) and 0.35 (15%) in CCSD(T). So ωB97M-V missed our pass mark (0.5 eV and 15%). On the 26 reactions by which the slabs' methods were checked, the mean absolute error was 0.72 eV (21% of the mean size) in ωB97M-V, 0.85 (25%) in ωB97M(2) and 0.32 (9.4%) in CCSD(T). On the 3 that burn ligands, the mean absolute error was 1.68 eV (2.7% of the mean size) in ωB97M-V, 1.68 (2.7%) in ωB97M(2) and 0.32 (2.1%) in CCSD(T) (on the 1 that gave a value). No scored case had Rh or Ir.", "enthalpy_at_25_°C_eV": {"CCSD(T)": 23.58, "ωB97M-V": 24.02, "ωB97M(2)": 23.25}}}, "doses": [{"dose": "Ti(CH3)Cl3", "sum": "3/2 TiAl(s) + 12 Ti(CH3)Cl3(g) → 3/2 Ti3Al(s) + 9 TiCl4(g) + 6 C2H2(g) + 12 H2(g)", "steps": [{"step": "Ti(CH3)Cl3(g) → Ti(CH3)Cl3*", "times": "12", "rev-vdW-DF2": [-2.25, 0.0, 3.8, 3.8, 3.7], "r²SCAN+rVV10": [-2.34, 0.0, 3.8, 3.8, 3.7], "optB88-vdW": [-2.25, 0.0, 3.8, 3.8, 3.7], "RPBE": [-0.92, 0.0, 3.8, 3.8, 3.7]}, {"step": "Ti(CH3)Cl3* → Ti(CH3)Cl2* + Cl*", "times": "3", "rev-vdW-DF2": [0.4, 0.56, 7.7, 8.7, 9.5], "r²SCAN+rVV10": [0.3, 0.62, 7.0, 8.2, 9.0], "optB88-vdW": [0.39, 0.54, 7.9, 8.9, 9.6], "RPBE": [0.23, 0.4, 9.4, 10.2, 10.7], "bonds_at_the_saddle": "Ti–Cl 4.32 Å", "log10_prefactor": 13.7}, {"step": "Ti(CH3)Cl3* → TiCl3* + CH3*", "times": "9", "rev-vdW-DF2": [0.39, 0.63, 7.5, 8.7, 9.5], "r²SCAN+rVV10": [0.35, 0.59, 7.9, 9.0, 9.8], "optB88-vdW": [0.35, 0.64, 7.5, 8.6, 9.5], "RPBE": [0.13, 0.53, 8.7, 9.6, 10.3], "bonds_at_the_saddle": "Ti–C 3.61 Å", "log10_prefactor": 14.2}, {"step": "Ti(CH3)Cl2* → Ti(CH3)Cl* + Cl*", "times": "3", "note": "Its lowest proposed path had no saddle. Any further barrier is the height of a pose on that path over the lowest one.", "rev-vdW-DF2": [0.36, 0.39, 9.8, 10.6, 11.1], "r²SCAN+rVV10": [0.5, 0.5, 8.4, 9.3, 10.0], "optB88-vdW": [0.37, 0.39, 9.7, 10.5, 11.0], "RPBE": [0.28, 0.33, 10.4, 11.1, 11.6], "log10_prefactor": 14.0}, {"step": "Ti(CH3)Cl* → TiCl* + CH3*", "times": "3", "rev-vdW-DF2": [0.56, 0.89, 4.0, 5.8, 6.9], "r²SCAN+rVV10": [0.43, 0.8, 5.0, 6.6, 7.6], "optB88-vdW": [0.51, 0.84, 4.6, 6.2, 7.3], "RPBE": [0.2, 0.62, 7.0, 8.2, 9.0], "bonds_at_the_saddle": "Ti–C 3.72 Å", "log10_prefactor": 13.6}, {"step": "TiCl* → Ti* + Cl*", "times": "3", "rev-vdW-DF2": [0.92, 0.99, 1.9, 3.7, 5.0], "r²SCAN+rVV10": [1.03, 1.12, 0.5, 2.6, 4.0], "optB88-vdW": [0.92, 0.97, 2.1, 3.9, 5.2], "RPBE": [1.07, 1.11, 0.6, 2.7, 4.1], "bonds_at_the_saddle": "Ti–Cl 3.93 Å", "log10_prefactor": 12.4}, {"step": "TiCl3* + Cl* → TiCl4*", "times": "9", "rev-vdW-DF2": [-0.41, 0.15, 10.8, 11.0, 11.2], "r²SCAN+rVV10": [-0.31, 0.2, 10.3, 10.7, 10.9], "optB88-vdW": [-0.4, 0.14, 11.0, 11.2, 11.4], "RPBE": [-0.24, 0.17, 10.6, 10.9, 11.1], "bonds_at_the_saddle": "Ti–Cl 4.12 Å", "log10_prefactor": 12.4}, {"step": "TiCl4* → TiCl4(g)", "times": "9", "rev-vdW-DF2": [2.34, 2.34, -6.8, -2.7, 0.2], "r²SCAN+rVV10": [2.47, 2.47, -8.2, -3.8, -0.7], "optB88-vdW": [2.37, 2.37, -7.2, -3.0, 0.0], "RPBE": [1.07, 1.07, 6.7, 8.5, 9.7], "log10_prefactor": 17.9}, {"step": "CH3* → CH2* + H*", "times": "12", "rev-vdW-DF2": [0.15, 0.98, 3.3, 4.8, 5.8], "r²SCAN+rVV10": [0.12, 0.95, 3.6, 5.0, 6.0], "optB88-vdW": [0.17, 1.08, 2.2, 3.9, 5.1], "RPBE": [0.5, 1.29, 0.0, 2.0, 3.5], "bonds_at_the_saddle": "C–H 1.68 Å", "log10_prefactor": 13.3}, {"step": "CH2* → CH* + H*", "times": "12", "rev-vdW-DF2": [0.23, 0.62, 7.5, 8.5, 9.2], "r²SCAN+rVV10": [0.24, 0.68, 6.9, 7.9, 8.7], "optB88-vdW": [0.27, 0.65, 7.2, 8.2, 8.9], "RPBE": [0.42, 0.71, 6.6, 7.7, 8.5], "bonds_at_the_saddle": "C–H 1.67 Å", "log10_prefactor": 14.0}, {"step": "2 CH* → C2H2*", "times": "6", "rev-vdW-DF2": [-0.17, 0.6, 6.7, 7.8, 8.6], "r²SCAN+rVV10": [-0.13, 0.7, 5.7, 7.0, 7.9], "optB88-vdW": [-0.13, 0.57, 7.0, 8.1, 8.9], "RPBE": [-0.27, 0.48, 8.0, 8.9, 9.5], "bonds_at_the_saddle": "C–C 2.08 Å", "log10_prefactor": 13.1}, {"step": "C2H2* → C2H2(g)", "times": "6", "rev-vdW-DF2": [2.27, 2.27, -6.8, -2.7, 0.2], "r²SCAN+rVV10": [2.4, 2.4, -8.2, -3.8, -0.7], "optB88-vdW": [2.22, 2.22, -6.2, -2.2, 0.6], "RPBE": [1.49, 1.49, 1.6, 4.2, 6.1], "log10_prefactor": 17.3}, {"step": "2 H* → H2*", "times": "12", "note": "Its top is the highest of several saddles.", "rev-vdW-DF2": [0.25, 0.7, 6.2, 7.6, 8.6], "r²SCAN+rVV10": [0.32, 0.78, 5.4, 7.0, 8.1], "optB88-vdW": [0.21, 0.68, 6.4, 7.8, 8.8], "RPBE": [-0.02, 0.54, 7.9, 9.1, 9.9], "bonds_at_the_saddle": "H–H 0.78 Å", "log10_prefactor": 13.8}, {"step": "H2* → H2(g)", "times": "12", "rev-vdW-DF2": [0.05, 0.05, 11.3, 11.2, 11.1], "r²SCAN+rVV10": [0.05, 0.05, 11.3, 11.2, 11.2], "optB88-vdW": [0.06, 0.06, 11.1, 11.1, 11.0], "RPBE": [-0.01, 0.0, 11.9, 11.8, 11.6], "log10_prefactor": 11.7}, {"step": "Ti* → Ti(s)", "times": "3", "reaction_energy_eV": {"rev-vdW-DF2": -0.8, "r²SCAN+rVV10": -0.58, "optB88-vdW": -0.79, "RPBE": -0.67}}, {"step": "3/2 TiAl(s) → 1/2 Ti3Al(s) + Al*", "times": "3", "reaction_energy_eV": {"rev-vdW-DF2": 0.7, "r²SCAN+rVV10": 0.82, "optB88-vdW": 0.68, "RPBE": 0.68}}, {"step": "Ti(s) + Al* → TiAl(s)", "times": "3", "reaction_energy_eV": {"rev-vdW-DF2": -0.86, "r²SCAN+rVV10": -0.98, "optB88-vdW": -0.83, "RPBE": -0.83}}]}, {"dose": "Al(C2H5)3", "sum": "1/2 Ti3Al(s) + Al(C2H5)3(g) → 3/2 TiAl(s) + 3 C2H2(g) + 9/2 H2(g)", "steps": [{"step": "Al(C2H5)3(g) → Al(C2H5)* + 2 C2H5*", "note": "No minimum was found for Al(C2H5)3*, whose pieces stand for it.", "rev-vdW-DF2": [-1.29, 0.0, 4.9, 4.8, 4.8], "r²SCAN+rVV10": [-1.32, 0.0, 4.9, 4.8, 4.8], "optB88-vdW": [-1.29, 0.0, 4.9, 4.8, 4.8], "RPBE": [-0.41, 0.0, 4.8, 4.3, 3.9]}, {"step": "Al(C2H5)* → Al* + C2H5*", "rev-vdW-DF2": [0.48, 1.06, 1.4, 3.3, 4.7], "r²SCAN+rVV10": [0.59, 1.08, 1.2, 3.1, 4.5], "optB88-vdW": [0.45, 1.06, 1.3, 3.3, 4.6], "RPBE": [0.52, 1.23, -0.4, 1.8, 3.4], "bonds_at_the_saddle": "Al–C 2.48 Å", "log10_prefactor": 12.6}, {"step": "C2H5* → CH3CH* + H*", "times": "3", "rev-vdW-DF2": [0.23, 1.03, 3.0, 4.6, 5.7], "r²SCAN+rVV10": [0.23, 1.01, 3.2, 4.7, 5.9], "optB88-vdW": [0.26, 1.13, 1.9, 3.7, 5.0], "RPBE": [0.58, 1.39, -0.8, 1.5, 3.1], "bonds_at_the_saddle": "C–H 1.70 Å", "log10_prefactor": 13.6}, {"step": "CH3CH* → CH3C* + H*", "times": "3", "rev-vdW-DF2": [0.18, 0.48, 9.2, 9.9, 10.4], "r²SCAN+rVV10": [0.22, 0.53, 8.7, 9.5, 10.1], "optB88-vdW": [0.17, 0.52, 8.8, 9.5, 10.1], "RPBE": [0.35, 0.61, 7.8, 8.7, 9.4], "bonds_at_the_saddle": "C–H 1.64 Å", "log10_prefactor": 14.1}, {"step": "CH3C* → CH2C* + H*", "times": "3", "rev-vdW-DF2": [0.25, 0.68, 6.7, 7.7, 8.5], "r²SCAN+rVV10": [0.25, 0.67, 6.8, 7.8, 8.5], "optB88-vdW": [0.28, 0.7, 6.5, 7.6, 8.3], "RPBE": [0.44, 0.85, 4.9, 6.2, 7.2], "bonds_at_the_saddle": "C–H 1.66 Å", "log10_prefactor": 13.7}, {"step": "CH2C* + H* → CH2CH*", "times": "3", "rev-vdW-DF2": [-0.01, 0.44, 8.9, 9.7, 10.2], "r²SCAN+rVV10": [-0.07, 0.43, 9.0, 9.8, 10.3], "optB88-vdW": [0.02, 0.46, 8.7, 9.5, 10.1], "RPBE": [-0.11, 0.34, 10.0, 10.6, 11.0], "bonds_at_the_saddle": "C–H 1.73 Å", "log10_prefactor": 13.5}, {"step": "CH2CH* → C2H2* + H*", "times": "3", "rev-vdW-DF2": [-0.06, 0.61, 7.6, 8.6, 9.2], "r²SCAN+rVV10": [-0.04, 0.69, 6.8, 7.9, 8.6], "optB88-vdW": [-0.04, 0.66, 7.0, 8.1, 8.8], "RPBE": [0.14, 0.76, 6.0, 7.2, 8.0], "bonds_at_the_saddle": "C–H 1.44 Å", "log10_prefactor": 13.9}, {"step": "C2H2* → C2H2(g)", "times": "3", "values": "as above"}, {"step": "2 H* → H2*", "times": "9/2", "values": "as above"}, {"step": "H2* → H2(g)", "times": "9/2", "values": "as above"}, {"step": "1/2 Ti3Al(s) + Al* → 3/2 TiAl(s)", "reaction_energy_eV": {"rev-vdW-DF2": -0.7, "r²SCAN+rVV10": -0.82, "optB88-vdW": -0.68, "RPBE": -0.68}}]}]}, "competing_reactions": {"fastest_steps_of_each_reactant_and_ligand": {"Ti(CH3)Cl3*": [{"step": "Ti(CH3)Cl3* → Ti(CH3)Cl2* + Cl*", "values": "as above"}, {"step": "Ti(CH3)Cl3* → TiCl3* + CH3*", "values": "as above"}, {"step": "Al(C2H5)2* + Ti(CH3)Cl3* → Al(C2H5)2Cl* + Ti(CH3)Cl2*", "note": "In DFT further bonds parted beyond its top.", "rev-vdW-DF2": [0.38, 0.54, 6.8, 7.8, 8.5], "r²SCAN+rVV10": [0.3, 0.53, 6.9, 7.9, 8.6], "optB88-vdW": [0.36, 0.52, 7.0, 8.0, 8.7], "RPBE": [0.31, 0.69, 5.3, 6.5, 7.4], "bonds_at_the_saddle": "Ti–Cl 3.45 Å, Al–Cl 2.57 Å", "log10_prefactor": 12.5}, {"step": "Ti(CH3)Cl3* → Ti(CH3)Cl3(g)", "rev-vdW-DF2": [2.25, 2.25, -4.4, -0.4, 2.3], "r²SCAN+rVV10": [2.34, 2.34, -5.4, -1.2, 1.7], "optB88-vdW": [2.25, 2.25, -4.5, -0.5, 2.3], "RPBE": [0.92, 0.92, 9.7, 11.2, 12.3], "log10_prefactor": 19.3}], "CH3*": [{"step": "CH3* → CH2* + H*", "values": "as above"}, {"step": "CH3* → CH3(g)", "rev-vdW-DF2": [1.94, 1.94, -4.3, -0.9, 1.4], "r²SCAN+rVV10": [1.76, 1.76, -2.4, 0.7, 2.8], "optB88-vdW": [1.95, 1.95, -4.4, -1.0, 1.3], "RPBE": [1.61, 1.61, -0.8, 2.0, 3.9], "log10_prefactor": 16.1}], "C2H5*": [{"step": "C2H5* → CH3CH* + H*", "values": "as above"}, {"step": "C2H5* → C2H4* + H*", "rev-vdW-DF2": [0.53, 1.28, 0.5, 2.6, 4.1], "r²SCAN+rVV10": [0.55, 1.33, -0.1, 2.1, 3.7], "optB88-vdW": [0.56, 1.34, -0.2, 2.0, 3.6], "RPBE": [0.93, 1.48, -1.6, 0.9, 2.7], "bonds_at_the_saddle": "C–H 1.63 Å", "log10_prefactor": 13.9}, {"step": "C2H5* → CH2* + CH3*", "rev-vdW-DF2": [0.15, 1.63, -3.5, -0.7, 1.4], "r²SCAN+rVV10": [0.12, 1.63, -3.5, -0.6, 1.4], "optB88-vdW": [0.11, 1.68, -4.1, -1.1, 1.0], "RPBE": [0.33, 1.9, -6.3, -3.0, -0.6], "bonds_at_the_saddle": "C–C 2.20 Å", "log10_prefactor": 13.7}]}, "the_precursor_alone": {"about": "One dose and purge of the precursor on the clean face at 400 °C, in rev-vdW-DF2's simulation.", "gases_given_off_less_taken_up_per_nm2": {"Ti(CH3)Cl3(g)": -1200, "H2(g)": 1200, "TiCl4(g)": 900, "C2H2(g)": 600, "TiCl3(g)": 43, "CH3(g)": 28, "CH4(g)": 1.5}, "left_on_each_nm2": {"C*": 10, "C2*": 0.43, "Ti*": 0.25}, "one_of_its_routes": "Ti(CH3)Cl3(g) → 1/4 Ti(s) + 3/4 TiCl4(g) + 1/2 C2H2(g) + H2(g)", "steps": [{"step": "Ti(CH3)Cl3(g) → Ti(CH3)Cl3*", "values": "as above"}, {"step": "Ti(CH3)Cl3* → Ti(CH3)Cl2* + Cl*", "times": "1/4", "values": "as above"}, {"step": "Ti(CH3)Cl3* → TiCl3* + CH3*", "times": "3/4", "values": "as above"}, {"step": "Ti(CH3)Cl2* → TiCl2* + CH3*", "times": "1/4", "rev-vdW-DF2": [0.28, 0.53, 8.1, 9.1, 9.8], "r²SCAN+rVV10": [0.35, 0.56, 7.8, 8.8, 9.6], "optB88-vdW": [0.24, 0.52, 8.2, 9.1, 9.8], "RPBE": [0.08, 0.44, 9.1, 9.9, 10.4], "bonds_at_the_saddle": "Ti–C 3.67 Å", "log10_prefactor": 13.7}, {"step": "TiCl2* → TiCl* + Cl*", "times": "1/4", "rev-vdW-DF2": [0.64, 0.84, 4.1, 5.6, 6.7], "r²SCAN+rVV10": [0.57, 0.79, 4.5, 6.0, 7.0], "optB88-vdW": [0.64, 0.84, 4.1, 5.6, 6.7], "RPBE": [0.4, 0.66, 5.9, 7.2, 8.0], "bonds_at_the_saddle": "Ti–Cl 3.15 Å", "log10_prefactor": 13.0}, {"step": "TiCl* → Ti* + Cl*", "times": "1/4", "values": "as above"}, {"step": "TiCl3* + Cl* → TiCl4*", "times": "3/4", "values": "as above"}, {"step": "TiCl4* → TiCl4(g)", "times": "3/4", "values": "as above"}, {"step": "CH3* → CH2* + H*", "values": "as above"}, {"step": "CH2* → CH* + H*", "values": "as above"}, {"step": "2 CH* → C2H2*", "times": "1/2", "values": "as above"}, {"step": "C2H2* → C2H2(g)", "times": "1/2", "values": "as above"}, {"step": "2 H* → H2*", "values": "as above"}, {"step": "H2* → H2(g)", "values": "as above"}, {"step": "Ti* → Ti(s)", "times": "1/4", "values": "as above"}]}, "by_thermodynamics": {"about": "Each reactant's most favourable overall reaction by itself or with the film, whatever its rate, among the calculated solids and this network's gases, by rev-vdW-DF2's free energy at 300 °C.", "Ti(CH3)Cl3": {"reaction": "3/13 Al3Ti(s) + Ti(CH3)Cl3(g) → 9/13 AlCl3(s) + TiC(s) + 3/13 TiCl4(g) + 3/2 H2(g)", "electronic energy, and free energy at 200, 300 and 400 °C with each gas at 1 bar, in eV": {"rev-vdW-DF2": [-1.64, -1.83, -1.82, -1.82], "r²SCAN+rVV10": [-1.63, -1.82, -1.81, -1.81], "optB88-vdW": [-1.78, -1.97, -1.97, -1.96], "RPBE": [-0.28, -0.47, -0.46, -0.46]}, "agreement": "The functionals agree on the sign at 300 °C, where they differ by up to 1.51 eV, or 100% of its mean size."}, "Al(C2H5)3": {"reaction": "6 Al3Ti(s) + Al(C2H5)3(g) → 6 TiC(s) + 19 Al(s) + 15/2 H2(g)", "electronic energy, and free energy at 200, 300 and 400 °C with each gas at 1 bar, in eV": {"rev-vdW-DF2": [-0.01, -5.24, -5.99, -6.75], "r²SCAN+rVV10": [0.39, -4.83, -5.59, -6.35], "optB88-vdW": [0.03, -5.2, -5.95, -6.71], "RPBE": [2.51, -2.72, -3.47, -4.23]}, "agreement": "The functionals agree on the sign at 300 °C, where they differ by up to 2.52 eV, or 48% of its mean size."}}, "decomposition_in_the_gas": {"method": "Single points in Gaussian bases in our DFT code, on PBE0-D3(BJ) structures, for the single steps that a search with the learned potential OrbMol-v2 found likeliest. Saddles have transition-state theory's rates, and bonds that break without one a ceiling, from rejoining at every collision. The rates are for 10 Pa of the vapour in 100 Pa of N2, and are forward ones alone, so less is lost where the products rejoin. Surfaces, chains and routes of several steps aren't counted, and can be far faster. Against 5 measured rates of silanes' and aluminium alkyls' eliminations at high pressure, the rates were off by a mean factor of 18.1 in ωB97M-V, 19.8 in PBE0-D3(BJ) and 86.0 in r²SCAN-D4. As free-energy barriers, in ωB97M-V, 8 differences between them of over 0.2 eV (0.68 on average) were 29% off, and 100% had the right sign. So ωB97M-V missed our pass mark (tenfold, with differences under 50% off and 85% right in sign). No transition metal's rate was checked, nor the slowing at low pressure. These rates aren't in the simulation.", "Ti(CH3)Cl3": {"fastest_at_400_°C": "Ti(CH3)Cl3 → TiCl3 + CH3", "log10 of a ceiling on the calculated channels' forward rate per second at 200, 300 and 400 °C": {"ωB97M-V": [-5.4, -1.9, 0.3], "PBE0-D3(BJ)": [-5.9, -2.3, 0.0], "r²SCAN-D4": [-7.2, -3.2, -0.7], "ωB97M(2)": [-7.0, -3.1, -0.6], "CCSD(T)": [-7.2, -3.2, -0.7]}}, "Al(C2H5)3": {"fastest_at_400_°C": "Al(C2H5)3 → AlH(C2H5)2 + C2H4", "log10 of the calculated channels' forward rate per second at 200, 300 and 400 °C": {"ωB97M-V": [-1.5, 1.0, 2.8], "PBE0-D3(BJ)": [-0.8, 1.6, 3.3], "r²SCAN-D4": [0.5, 2.6, 4.2], "ωB97M(2)": [-2.0, 0.6, 2.4], "CCSD(T)": [-1.8, 0.8, 2.6]}}}}, "simulated_growth": {"about": "Simulated every 25 °C. Growth is the metal's atoms a nm² in the last cycle, and counts from 0.15. It's unlimited, as in chemical vapour deposition, if it's over 30 or if a dose of the precursor by itself still deposits over a quarter as much after 200 to 1,900 s of it, on the shared steps, which lack any traps or routes that this cycle's add. That deposit may then still be changing, by tenfold or more. What one reactant deposits otherwise is named at about that share, and etching is a net loss of the metal. Such rates assume an endless supply of gas. Self-limited growth needn't be saturated, since the cycle may clear the residues that stop a reactant by itself. A window is where growth is self-limited, the metal's share of the deposit is within 9 at.% of the film's, the precursor doesn't go on depositing with its residues, and no foreign solid is named. One is named only if it's favoured at the end of every dose (in unlimited growth, of the precursor's), among the elements and the incomplete set of compounds, nearly all binary, that were calculated. The face also has to hold over one atom a nm² of each of its foreign elements, even if only in whole ligands, so a solid may be favoured within a window too. Of several, the one that gains most for each of its atoms is named, though another may be more stable. All four functionals put every checked deposition from a halide, a carbonyl or RuO4 too far uphill, by about half of its enthalpy's mean size, so a lack of growth, or etching, may be false even where they agree.", "doubt": "Any metal from the precursor by itself grows at this compound face's rates, though it would soon cover the face, so such growth may be false. The precursor's carbon has no sink in the model's main runs, so any that stays shuts the face, and limits the growth by assumption. A lack of deposition by the precursor alone, or a window's upper end, is therefore no sign that it's stable. In the other limit, if its carbon can also become graphite with no barrier, which may be too easy, the precursor alone first goes on depositing at 125 °C in rev-vdW-DF2. Only bare C atoms and chains become graphite, so any other fragments can jam the face, and delay that by over 100 K. TiCl3 leaves as fast as its vapour pressure in the model allows at 200 to 225 °C in r²SCAN+rVV10; 225 °C in optB88-vdW. That rate is an upper bound, and the pressure can be several powers of ten off, so any etching, onset or end of growth there is unsure. Near or below the simulated amounts of C*, DFT's layers rebuild the face or react, so their saturation is unsure, and a real face may go on reacting.", "rev-vdW-DF2": {"outcomes": {"50 to 175 °C": "no growth of Al3Ti, with solid TiC favoured", "200 to 475 °C": "unlimited growth, off the film's composition, with solid TiC favoured; the precursor by itself deposits more if its residues can form TiC", "500 °C": "unlimited growth, with solid TiC favoured; the precursor by itself deposits more if its residues can form TiC", "525 to 575 °C": "unlimited growth, with solid TiC favoured; the co-reactant by itself, from the clean face, goes on depositing its own metal; the precursor by itself deposits more if its residues can form TiC", "600 to 650 °C": "unlimited growth, off the film's composition, with solid TiC favoured; the co-reactant by itself, from the clean face, goes on depositing its own metal; the precursor by itself deposits more if its residues can form TiC"}, "°C": [100, 150, 200, 250, 300, 350, 400], "Ti in a cycle": [0.0095, 0.096, 0.31, 4.5, 27, 100, 300], "Al in a cycle": [0, 0.006, 0.11, 1.7, 12, 70, 310], "Ti from the precursor alone, with no sink for its carbon": [0.013, 0.028, 0.34, 4.6, 27, 100, 300], "the same if its residues can form solids": [0.027, 0.037, 0.57, 7.0, 38, 150, 460], "Ti from the precursor alone, if its residues can form solids, and its carbon graphite, with no barrier": [0.047, 1.9, 15, 110, 520, 1900, 6000], "atoms from Al(C2H5)3 alone, in one dose after a long exposure of the clean face": [0, 0, 0, 0, 0.075, 0.86, 6.9], "still_changing_in_the_last_cycle": "50 °C", "earlier_cycles_that_did_grow_where_the_last_doesn't,_if_ten_or_more": {"75 °C": 33, "100 °C": 11, "125 °C": 12, "150 °C": 16, "175 °C": 19}, "C left in broken ligands by its first dose": [0.76, 7.3, 12, 12, 12, 11, 11], "at_175_°C_where_the_cycles_give_no_growth": {"left_on_each_nm2": {"C*": 12, "Al(C2H5)2*": 0.15, "Al(C2H5)*": 0.082, "C2H2*": 0.051}, "most_limiting_step": "C2H2* → C2H2(g), in the dose and purge of Al(C2H5)3. Its barrier on the bare face is 2.27 eV. Made ten times faster both ways, it raises the growth a few cycles later from 0.11 to 0.43, the most of 18 tried that pile up no residue. Over the last 20 of 200 more cycles the mean growth is 0.43 with that haste, and 0.11 without."}}, "r²SCAN+rVV10": {"outcomes": {"50 to 200 °C": "no growth of Al3Ti, with solid TiC favoured", "225 to 450 °C": "unlimited growth, off the film's composition, with solid TiC favoured; the precursor by itself deposits more if its residues can form TiC", "475 °C": "unlimited growth, with solid TiC favoured; the precursor by itself deposits more if its residues can form TiC", "500 to 575 °C": "unlimited growth, with solid TiC favoured; the co-reactant by itself, from the clean face, goes on depositing its own metal; the precursor by itself deposits more if its residues can form TiC", "600 to 650 °C": "unlimited growth, off the film's composition, with solid TiC favoured; the co-reactant by itself, from the clean face, goes on depositing its own metal; the precursor by itself deposits more if its residues can form TiC"}, "°C": [100, 150, 200, 250, 300, 350, 400], "Ti in a cycle": [0.021, 0.052, 0.078, 2.1, 20, 92, 260], "Al in a cycle": [0, 0, 0.03, 0.92, 13, 94, 310], "Ti from the precursor alone, with no sink for its carbon": [0.022, 0.0059, 0.063, 2.4, 20, 91, 250], "the same if its residues can form solids": [0.024, 0.01, 0.13, 3.1, 25, 110, 400], "Ti from the precursor alone, if its residues can form solids, and its carbon graphite, with no barrier": [0.025, 0.38, 3.1, 25, 160, 720, 2500], "atoms from Al(C2H5)3 alone, in one dose after a long exposure of the clean face": [0, 0, 0, 0, 0.09, 1.1, 7.5], "still_changing_in_the_last_cycle": "75 to 100, 150 and 200 °C", "earlier_cycles_that_did_grow_where_the_last_doesn't,_if_ten_or_more": {"100 °C": 16, "125 °C": 15}, "C left in broken ligands by its first dose": [0.22, 2.6, 9.6, 13, 13, 12, 11], "at_200_°C_where_the_cycles_give_no_growth": {"left_on_each_nm2": {"C*": 12, "C2H2*": 0.23, "Al(C2H5)*": 0.079}, "most_limiting_step": "C2H2* → C2H2(g), in the dose and purge of Al(C2H5)3. Its barrier on the bare face is 2.40 eV. Made ten times faster both ways, it raises the growth a few cycles later from 0.078 to 0.45, the most of 13 tried that pile up no residue. Over the last 20 of 200 more cycles the mean growth is 0.45 with that haste, and 0.078 without."}}, "optB88-vdW": {"outcomes": {"50 to 250 °C": "no growth of Al3Ti, with solid TiC favoured", "275 °C": "no growth of Al3Ti, with solid TiC favoured; the precursor by itself deposits more if its residues can form TiC", "300 to 400 °C": "unlimited growth, off the film's composition, with solid TiC favoured; the precursor by itself deposits more if its residues can form TiC", "425 °C": "unlimited growth, off the film's composition, with solid TiC favoured; a dose converts or removes nearly all of the main solid within reach, so the amounts may depend on that assumed depth; the precursor by itself deposits more if its residues can form TiC", "450 °C": "unlimited growth, with solid TiC favoured; a dose converts or removes nearly all of the main solid within reach, so the amounts may depend on that assumed depth; the precursor by itself deposits more if its residues can form TiC", "475 to 525 °C": "unlimited growth, with solid TiC favoured; a dose converts or removes nearly all of the main solid within reach, so the amounts may depend on that assumed depth; the co-reactant by itself, from the clean face, goes on depositing its own metal; the precursor by itself deposits more if its residues can form TiC", "550 to 650 °C": "unlimited growth, off the film's composition, with solid TiC favoured; a dose converts or removes nearly all of the main solid within reach, so the amounts may depend on that assumed depth; the co-reactant by itself, from the clean face, goes on depositing its own metal; the precursor by itself deposits more if its residues can form TiC"}, "°C": [100, 150, 200, 250, 300, 350, 400], "Ti in a cycle": [0, 0.0096, 0.047, 0.045, 0.36, 1.4, 3.7], "Al in a cycle": [0, -0.012, -0.052, 0.015, 0.13, 1.1, 4.6], "Ti from the precursor alone, with no sink for its carbon": [0.02, 0, 0, 0.026, 0.35, 1.4, 3.2], "the same if its residues can form solids": [0.024, 0, 0, 0.069, 0.84, 3.8, 12], "Ti from the precursor alone, if its residues can form solids, and its carbon graphite, with no barrier": [0.065, 1.2, 6.9, 54, 290, 1200, 3800], "atoms from Al(C2H5)3 alone, in one dose after a long exposure of the clean face": [0, 0, 0, 0, 0.0052, 0, 0.24], "still_changing_in_the_last_cycle": "75 and 200 °C", "earlier_cycles_that_did_grow_where_the_last_doesn't,_if_ten_or_more": {"75 °C": 65, "100 °C": 12, "225 °C": 27, "250 °C": 19, "275 °C": 49}, "C left in broken ligands by its first dose": [0.14, 4.5, 12, 12, 12, 12, 12], "at_275_°C_where_the_cycles_give_no_growth": {"left_on_each_nm2": {"C*": 12, "Al(C2H5)*": 0.093}, "most_limiting_step": "C2H2* → C2H2(g), in the dose and purge of Ti(CH3)Cl3. Its barrier on the bare face is 2.22 eV. Made ten times faster both ways, it raises the growth a few cycles later from 0.14 to 4.5, the most of 23 tried that pile up no residue. Over the last 20 of 200 more cycles the mean growth is 4.5 with that haste, and 0.14 without."}}, "RPBE": {"outcomes": {"50 to 125 °C": "no growth of Al3Ti, with solid TiC favoured", "150 °C": "unlimited growth, off the film's composition, with solid TiC favoured", "175 to 200 °C": "unlimited growth, off the film's composition, with solid TiC favoured; the precursor by itself deposits more if its residues can form TiC", "225 to 250 °C": "unlimited growth, off the film's composition, with solid TiC favoured", "275 to 375 °C": "unlimited growth, off the film's composition; the precursor by itself deposits more if its residues can form TiC", "400 to 425 °C": "unlimited growth, off the film's composition; a dose converts or removes nearly all of the main solid within reach, so the amounts may depend on that assumed depth; the precursor by itself deposits more if its residues can form TiC", "450 °C": "unlimited growth; a dose converts or removes nearly all of the main solid within reach, so the amounts may depend on that assumed depth; the precursor by itself deposits more if its residues can form TiC", "475 to 500 °C": "unlimited growth; a dose converts or removes nearly all of the main solid within reach, so the amounts may depend on that assumed depth; the co-reactant by itself, from the clean face, goes on depositing its own metal; the precursor by itself deposits more if its residues can form TiC", "525 to 575 °C": "unlimited growth, off the film's composition; a dose converts or removes nearly all of the main solid within reach, so the amounts may depend on that assumed depth; the co-reactant by itself, from the clean face, goes on depositing its own metal; the precursor by itself deposits more if its residues can form TiC", "600 to 650 °C": "the cycles deposit an excess of the co-reactant's metal, off the film's composition; a dose converts or removes nearly all of the main solid within reach, so the amounts may depend on that assumed depth; the co-reactant by itself, from the clean face, goes on depositing its own metal; the precursor by itself deposits more if its residues can form TiC"}, "°C": [100, 150, 200, 250, 300, 350, 400], "Ti in a cycle": [0.013, 0.54, 4.0, 18, 47, 76, 79], "Al in a cycle": [-0.01, 0, 0, 0.32, 3.6, 23, 80], "Ti from the precursor alone, with no sink for its carbon": [0.015, 0.41, 3.4, 18, 47, 76, 68], "the same if its residues can form solids": [0.011, 0.47, 4.4, 18, 70, 220, 510], "Ti from the precursor alone, if its residues can form solids, and its carbon graphite, with no barrier": [0.011, 0.5, 4.5, 19, 67, 210, 480], "atoms from Al(C2H5)3 alone, in one dose after a long exposure of the clean face": [0, 0.0095, 0, 0, 0.055, 0.46, 2.9], "still_changing_in_the_last_cycle": "125 °C", "earlier_cycles_that_did_grow_where_the_last_doesn't,_if_ten_or_more": {"75 °C": 12}, "C left in broken ligands by its first dose": [0.14, 0.48, 0.077, 0.18, 0.34, 0.15, 0.11], "at_125_°C_where_the_cycles_give_no_growth": {"left_on_each_nm2": {"C2H5*": 3.9, "CH3*": 0.1, "C*": 0.063, "CH2C*": 0.058}, "most_limiting_step": "C2H5* → CH3CH* + H*, in the dose and purge of Al(C2H5)3. Its barrier on the bare face is 1.39 eV. Made ten times faster both ways, it raises the growth a few cycles later from 0.058 to 0.21, the most of 17 tried that pile up no residue. Over the last 20 of 200 more cycles the mean growth is 0.25 with that haste, and 0.063 without."}}, "rev-vdW-DF2, if every adsorbate crowds every other": {"50 to 150 °C": "no growth of Al3Ti, with solid TiC favoured", "175 to 375 °C": "unlimited growth, off the film's composition, with solid TiC favoured", "400 to 500 °C": "unlimited growth, off the film's composition, with solid TiC favoured; the precursor by itself deposits more if its residues can form TiC", "525 °C": "unlimited growth, with solid TiC favoured; the precursor by itself deposits more if its residues can form TiC", "550 to 650 °C": "unlimited growth, with solid TiC favoured; the co-reactant by itself, from the clean face, goes on depositing its own metal; the precursor by itself deposits more if its residues can form TiC"}, "rev-vdW-DF2, if a metal atom can join or leave the film with one halogen, as at a kink": {"50 to 150 °C": "no growth of Al3Ti, with solid TiC favoured", "175 to 475 °C": "unlimited growth, off the film's composition, with solid TiC favoured; the precursor by itself deposits more if its residues can form TiC", "500 °C": "unlimited growth, with solid TiC favoured; the precursor by itself deposits more if its residues can form TiC", "525 to 575 °C": "unlimited growth, with solid TiC favoured; the co-reactant by itself, from the clean face, goes on depositing its own metal; the precursor by itself deposits more if its residues can form TiC", "600 to 650 °C": "unlimited growth, off the film's composition, with solid TiC favoured; the co-reactant by itself, from the clean face, goes on depositing its own metal; the precursor by itself deposits more if its residues can form TiC"}}, "one_simulated_cycle": {"about": "Cycle 38 of rev-vdW-DF2's simulation at 200 °C, on each nm². Only the largest amounts are given.", "doses": [{"dose": "Ti(CH3)Cl3", "gases_given_off_less_taken_up": {"Ti(CH3)Cl3(g)": -1.3, "H2(g)": 1.1, "TiCl4(g)": 0.94, "C2H2(g)": 0.59, "Al(C2H5)2(CH3)(g)": 0.11, "CH4(g)": 0.026, "TiCl3(g)": 0.013}, "left_after_its_purge": {"C*": 12, "C2*": 0.058}, "change_in_solids": {"Ti3Al(s)": 0.13, "TiAl(s)": -0.07}}, {"dose": "Al(C2H5)3", "gases_given_off_less_taken_up": {"H2(g)": 0.65, "C2H2(g)": 0.37, "Al(C2H5)3(g)": -0.22, "C2H4(g)": 0.043}, "left_after_its_purge": {"C*": 12, "Al(C2H5)*": 0.11, "C2*": 0.064, "Al(C2H5)2*": 0.054}, "change_in_solids": {"TiAl(s)": 0.078, "Ti3Al(s)": -0.026}}]}, "simulated_window_up_to_400_°C": {"rev-vdW-DF2": "none", "r²SCAN+rVV10": "none", "optB88-vdW": "none", "RPBE": "none", "agreement": "No functional has one.", "rev-vdW-DF2, if every adsorbate crowds every other": "none", "rev-vdW-DF2, if a metal atom can join or leave the film with one halogen, as at a kink": "none"}}